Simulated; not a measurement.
{"formula": "Rb2ZnBr4", "space_group": "Pnma", "property": "orbital make-up of the electronic states", "method": {"name": "r²SCAN+rVV10, with Löwdin's projections of the states", "program": "our DFT code", "known_error": "In our tests on 61 crystals, our DFT code and VASP agreed within 0.05 eV on a centre and 1 point on a share nine times in ten, but another choice of orbitals often changes a share by 10 to 60% of itself, and typically moves a centre by 0.1 eV, or by 0.3 for an early metal's d and 0.7 for a metal's p."}, "notes": ["Our DFT code projects the states on free atoms' orbitals, made orthogonal by Löwdin's method, and our own script averages over energy, so counts and shares are approximate.", "A shell's centre is the mean energy of the middle 80% of its filled states, over all its element's atoms, and its marks are the means around their 10% and 90% points. Its count includes its share of the bonds, so a formally empty shell has one too.", "In our tests against measurement (in arXiv:1505.05245 and arXiv:2007.11150), r²SCAN put the d states of Zn and Cd 1.6 to 3.2 eV too high.", "Energies are from the valence-band top, and states are counted down to −17 eV. A shell may have gaps between its marks, so its centre is a mean and needn't be a level. Weight in a distant band can pull a mark far out, and the centre too.", "The shares of the highest filled and the lowest empty state are means over any states that are degenerate with them. Those within 0.3 eV can differ, since a flatter band nearby can outweigh that state.", "These states are calculated without spin–orbit coupling, which would split Br 4p and Rb 4p.", "The remaining notes are on the crystal's structure and ground state.", "The gap of a halide in r²SCAN+rVV10 is typically 25 to 35% too narrow, by our tests."], "caution": "Some of these results are doubtful; see the notes after them.", "values": {"filled_shells": {"Rb 4p": {"electrons_per_atom": 6.0, "centre_eV": -9.3, "lower_mark_eV": -9.5, "upper_mark_eV": -9.1}, "Zn 3d": {"electrons_per_atom": 10.0, "centre_eV": -5.36, "lower_mark_eV": -5.4, "upper_mark_eV": -4.7}, "Br 4p": {"electrons_per_atom": 5.7, "centre_eV": -1.17, "lower_mark_eV": -2.9, "upper_mark_eV": -0.4}}, "shares_within_0.3_eV_of_the_valence_band_top_percent": {"Br 4p": 96, "Zn 3d": 3, "the rest": 1}, "shares_within_0.3_eV_of_the_conduction_band_bottom_percent": {"Br 4p": 11, "the rest": 89}, "shares_of_the_highest_filled_state_percent": {"Br 4p": 96, "Zn 3d": 3, "the rest": 1}, "shares_of_the_lowest_empty_state_percent": {"Br 4p": 8, "the rest": 92}}, "structure": {"cell": {"a": 9.66, "b": 7.488, "c": 13.178}, "sites": [["Rb", "4c", 0.0207, 0.25, 0.1707], ["Rb", "4c", 0.3778, 0.25, 0.9163], ["Zn", "4c", 0.2741, 0.25, 0.5763], ["Br", "4c", 0.0205, 0.25, 0.9082], ["Br", "4c", 0.1849, 0.25, 0.4055], ["Br", "8d", 0.1746, 0.5079, 0.6548]], "relaxed_in": "r²SCAN+rVV10", "starting_structure": "a calculated one from the Materials Project"}, "ground_state": {"method": "r²SCAN+rVV10", "program": "our DFT code", "energy_above_hull_meV_per_atom": 0, "magnetic_order": "none"}, "notes_on_the_results": {"notes": ["The highest energy at which Rb 4p holds most of the states is −9.07 eV, and the next band begins 3.60 eV above that.", "The rest of the states lies in shells that aren't named, such as most elements' outer s, or in no orbital, as between the atoms. At the conduction-band bottom it is so large that the named shells are a poor description. Most metals' empty p shells aren't projected on, so their neighbours' counts and shares take in part of that weight.", "The remaining notes are on the crystal's structure and ground state.", "The crystal's relaxation began in space group Pna2_1 with 28 atoms in the primitive cell, and ended within 0.03 Å of the higher symmetry of space group Pnma."]}, "run_times": {"this_property": ["Our DFT code, r²SCAN+rVV10 single point with density of states (28 atoms, 36 k-points, 240-point k-mesh for the density of states): 3.4 min on 16 vCPUs (AMD EPYC)."]}}